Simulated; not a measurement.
{"formula": "BaCaTe2", "space_group": "I4_1/amd", "property": "spin–orbit splittings at the band edges", "method": {"name": "r²SCAN with spin–orbit coupling", "program": "dft", "known_error": "In our tests on 11 semiconductors with no atom heavier than tellurium, r²SCAN's split-off energies were typically 5% under the measured ones (in Carrier and Wei, arXiv:cond-mat/0403409), while its gaps are usually too narrow, and its spin splittings have had only one test against measurement (Sakano et al., arXiv:1205.3005)."}, "notes": ["The bands, and so the gap, were made self-consistent with spin–orbit coupling, with no atom moved.", "The crystal has an inversion, which with time reversal keeps every level twofold, so no band's spins are split.", "The remaining notes are on the crystal's structure and ground state.", "The gap in r²SCAN+rVV10 is typically 20 to 30% too narrow, by our tests.", "With spin–orbit coupling a gap in r²SCAN+rVV10 is usually too narrow, so it needn't be nearer the real one than the gap without."], "caution": "The crystal's structure or ground state is in some doubt; see the notes after the results.", "structure": {"origin_choice": 2, "cell": {"a": 6.753, "c": 13.287}, "sites": [["Ba", "4a", 0, 0.75, 0.125], ["Ca", "4b", 0, 0.25, 0.375], ["Te", "8e", 0, 0.25, 0.1376]], "relaxed_in": "r²SCAN+rVV10", "starting_structure": "a calculated one from the Alexandria database"}, "values": {"r²SCAN_gap_without_the_coupling_eV": 1.97, "r²SCAN_gap_with_the_coupling_eV": 1.7, "valence_top_at": "Γ", "conduction_bottom_at": "Γ", "valence_spin_splitting_meV": 0, "valence_spin_splitting_coefficient_α_eV_Å": 0, "conduction_spin_splitting_meV": 0, "conduction_spin_splitting_coefficient_α_eV_Å": 0}, "ground_state": {"method": "r²SCAN+rVV10", "program": "dft", "energy_above_hull_meV_per_atom": 57, "magnetic_order": "none"}, "notes_on_the_results": {"notes": ["Without the coupling, the valence edge at Γ has three levels within 79 meV. With it, the second pair of levels there lies 56 meV lower than the first, and the third 492 meV lower. The closest fit to one threefold level has a split-off energy of 460 meV. That doesn't count as a value, since without the coupling another level lies 398 meV lower, and the coupling here may be strong enough to mingle the two.", "Without the coupling, the conduction edge isn't a threefold level that lies clear of the other bands, so it gets no split-off energy.", "The remaining notes are on the crystal's structure and ground state.", "Another structure of this formula, one from Alexandria in space group R-3m, lies 31 meV per atom below the crystal."]}, "run_times": {"this_property": ["r²SCAN single point, 2 runs (8 atoms): 8 s (32 k-points) and 10 s (147 k-points) on 4 vCPUs (Intel Xeon).", "r²SCAN single point with band energies, 2 runs (8 atoms, 32 k-points): 10 s (bands at 6 k-points) and 20 s (bands at 39 k-points) on 4 vCPUs (Intel Xeon).", "r²SCAN+SOC single point with band energies (8 atoms, 32 k-points, with a search for the band edges over many further k-points): 8 s on 16 vCPUs (AMD EPYC).", "Together these used 5.3 vCPU-minutes."]}}